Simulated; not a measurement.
{"formula": "Ca11AlSb9", "space_group": "Iba2", "property": "refractive index and optical absorption", "method": {"name": "r²SCAN+rVV10 by independent particles, moved to HSE06's gap, without excitons, local fields, phonons or spin–orbit coupling", "program": "dft", "known_error": "In our tests on 54 crystals with direct gaps over 1.2 eV, it missed the refractive index measured below the gap by 3% on average, while Abbe numbers were about a quarter too high, and absorption near the edge was often only half the measured."}, "notes": ["Local fields, which are strong in a molecule or a molecular ion, would lower the index most along its bonds, and can halve the birefringence. If p, d or f levels of Sb form a band edge, spin–orbit coupling mixes them, which can brighten a weak or forbidden transition, though not one that parity forbids.", "The onsets share the error of HSE06's gap. In our tests on 150 semiconductors to which it gave 1 to 4 eV, HSE06 missed the measured gap by 0.3 eV on average, and was up to about 1 eV too narrow in ionic ones.", "Coordinates of k are in the reciprocal axes of the conventional cell.", "The remaining notes are on the crystal's structure and ground state.", "The gap in r²SCAN+rVV10 is typically 20 to 30% too narrow, by our tests.", "With spin–orbit coupling a gap in r²SCAN+rVV10 is usually too narrow, so it needn't be nearer the real one than the gap without."], "caution": "Some of these results are doubtful; see the notes after them.", "values": {"refractive_index_at_long_wavelengths": 3.38, "electronic_permittivity": 11.4, "refractive_index_at_589_nm": 4.65, "refractive_index_at_589_nm_by_polarisation": {"along a": 4.37, "along b": 5.23, "along c": 4.3}, "birefringence_at_long_wavelengths": 0.235, "birefringence_at_589_nm": 0.927, "abbe_number": null, "onset_of_direct_absorption_at_1_per_μm_eV": 1.66, "onset_above_band_gap_eV": 0.2, "onset_of_direct_absorption_at_10_per_μm_eV": 1.91, "direct_absorption_at_589_nm_per_μm": 21, "efficiency_of_an_ideal_solar_cell_0.5_μm_thick_by_direct_absorption_percent": 26.5}, "structure": {"cell": {"a": 11.769, "b": 12.456, "c": 16.72}, "sites": [["Ca", "4a", 0, 0, 0], ["Ca", "8c", 0.0728, 0.2761, 0.0188], ["Ca", "8c", 0.0925, 0.2741, 0.3383], ["Ca", "8c", 0.1611, 0.1754, 0.6786], ["Ca", "8c", 0.1833, 0.4423, 0.8067], ["Ca", "8c", 0.1829, 0.4475, 0.5507], ["Al", "4a", 0, 0, 0.2812], ["Sb", "4b", 0, 0.5, 0.4273], ["Sb", "8c", 0.0355, 0.3905, 0.181], ["Sb", "8c", 0.1306, 0.1144, 0.1761], ["Sb", "8c", 0.1425, 0.1353, 0.8651], ["Sb", "8c", 0.1764, 0.1777, 0.4972]], "relaxed_in": "r²SCAN+rVV10", "starting_structure": "a calculated one from the Materials Project"}, "ground_state": {"method": "r²SCAN+rVV10", "program": "dft", "energy_above_hull_meV_per_atom": 2, "magnetic_order": "none"}, "notes_on_the_results": {"notes": ["Every transition is moved up by 0.21 eV, which makes the least direct gap 1.48 eV, as in HSE06. The band gap in HSE06 is 1.46 eV, and without phonons nothing is absorbed between the two.", "The transition across r²SCAN+rVV10's least direct gap, at a point near k = (0.34, 0.48, 0), is weak: its Kane energy 2|p|²/m is 0.02 eV, as a mean over polarisations (0.04 along a, 0.01 along b and 0.02 along c). The first transition at that point whose mean Kane energy is 1 eV or more lies 0.77 eV higher.", "The polarisations' onsets lie close together: their spread, from where one reaches 1 per μm to where all do, is 0.08 eV.", "Up to 8 eV, the mean ε₂, smoothed by 0.1 eV, has a peak of 17 at 3.3 eV.", "Light of 589 nm lies above the direct gap, so the index there is the real part of a complex one, which we haven't tested and which can change fast with the wavelength. The mean index doesn't rise from 656 nm to 486, where it is 4.63 and 4.11, so it has no Abbe number.", "Sunlight (AM1.5G) offers 30.4 mA/cm² above the band gap of 1.46 eV, of which a film 500 nm thick on a mirror, with no reflection at its front, absorbs 24.8. With only the radiative loss of a perfect absorber with that gap, a film's efficiency would be 26.5%.", "Spin–orbit coupling, which is left out, narrows the least direct gap by 0.05 eV, and may move the onsets by as much.", "The remaining notes are on the crystal's structure and ground state.", "The ground state's band edges weren't searched for again with spin–orbit coupling, so its gap with that may be too wide."]}, "run_times": {"this_property": ["HSE06 single point with band energies (42 atoms, 4 k-points, bands at 5 k-points): 1.8 min on 32 vCPUs (Intel Xeon).", "r²SCAN+rVV10 single point with independent-particle optics (42 atoms, 16 k-points, 573 bands, k·p interpolation between the k-points): 2.2 min on 16 vCPUs (Intel Xeon).", "r²SCAN+rVV10 single point with independent-particle optics (42 atoms, 16 k-points, 1 k-point for the optics, 175 empty bands): 62 s on 16 vCPUs (AMD EPYC).", "Together these used 1.8 vCPU-hours."]}}